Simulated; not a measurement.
{"formula": "Ba8Bi3SbBr4", "space_group": "R-3m", "property": "Bader charges", "method": {"name": "r²SCAN+rVV10, with Bader's analysis of the density", "program": "our DFT code", "known_error": "In our tests on over 100 crystals, our DFT code's and VASP's mean charges of an element differed by 0.01 e in the median, and by about 0.3 e at most, in perchlorates, where our DFT code's match a calculation with all the electrons."}, "notes": ["A Bader charge is not an oxidation state: in a salt it's usually smaller, and in an alloy it also counts how the atoms share the space.", "Our own script averages the atoms' charges, and gives any maximum of the density on a bond between two like atoms of a non-metal or metalloid to those atoms.", "The values leave out spin–orbit coupling.", "The remaining notes are on the crystal's structure and ground state.", "The ground state's two gaps alone don't show whether spin–orbit coupling has inverted the bands.", "Without spin–orbit coupling, the gap in r²SCAN+rVV10 of a compound of Pb, Bi or Po can be far wider than the real one, as it is in PbTe and Bi₂Te₃.", "With spin–orbit coupling a gap in r²SCAN+rVV10 is usually too narrow, unless the bands are inverted, so it needn't be nearer the real one than the gap without."], "values": {"mean_charges_e": {"Ba": 1.34, "Bi": -1.79, "Sb": -1.85, "Br": -0.88}, "mean_basin_volumes_Å3": {"Ba": 31.6, "Bi": 61.0, "Sb": 59.4, "Br": 44.8}}, "structure": {"cell": {"a": 10.093, "c": 22.926}, "sites": [["Ba", "6c", 0, 0, 0.2467], ["Ba", "18h", 0.1656, 0.8344, 0.5797], ["Bi", "9d", 0.5, 0, 0.5], ["Sb", "3b", 0, 0, 0.5], ["Br", "3a", 0, 0, 0], ["Br", "9e", 0.5, 0, 0]], "relaxed_in": "r²SCAN+rVV10", "starting_structure": "a calculated one from the Alexandria database"}, "ground_state": {"method": "r²SCAN+rVV10", "program": "our DFT code", "energy_above_hull_meV_per_atom": 45, "magnetic_order": "none"}, "run_times": {"this_property": ["Our DFT code, r²SCAN+rVV10 single point with Bader charges (16 atoms, 4×4×4 k-mesh): 61 s on 4 vCPUs (Intel Xeon)."]}}